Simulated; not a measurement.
{"formula": "Rb2NaPuO4", "space_group": "P2/m", "property": "effective masses", "method": {"name": "r²SCAN without spin–orbit coupling or phonons, as the bare bands' conductivity masses, averaged over each edge's carriers at 300 K", "program": "The DFT code and BoltzTraP2 26.3.1"}, "notes": ["A carrier's mass is the harmonic mean over directions.", "The distance to the next band is the least at one k-point, among the states within 0.1 eV of the edge.", "The moments are held in their order, which a real crystal may have lost at 300 K. Another order, even of nearly the same energy, can halve or double a heavy mass.", "Values are capped at 50 mₑ. A heavier mass is only rough, and the interpolation's noise can make it far too light.", "In reality an actinide's 5f bands are much changed by spin–orbit coupling and by correlation, which are left out, so the figures for any edge that is made of them are only a rough guide.", "The remaining notes are on the crystal's structure and ground state.", "A partly filled 5f shell has several states in r²SCAN, and a calculation can end in one that is up to 0.1 eV per atom above the lowest, with another gap and another ranking of the magnetic orders.", "r²SCAN puts the filled 5f levels of plutonium too high and the empty ones too low, so the real gap may be much wider than r²SCAN's, as it was by 1.5 to 2 eV in our tests of three dioxides.", "r²SCAN can choose the wrong magnetic order, or give one to a crystal that really has none."], "caution": "Some of these results are doubtful; see the notes after them.", "values": {"electron_mass_mₑ": 22, "electron_masses_by_direction_mₑ": {"along c": 11, "along b": 29, "normal to the bc plane": "over 50"}, "electron_density_of_states_mass_mₑ": 17, "effective_density_of_conduction_states_at_300_K_per_cm3": 1.7e+21, "distance_to_the_next_conduction_band_of_its_spin_eV": 0.19, "hole_mass_mₑ": 7.6, "hole_masses_by_direction_mₑ": {"along b": 2.7, "at 7° from a": "over 50", "at 7° from the normal to the ab plane": "over 50"}, "hole_density_of_states_mass_mₑ": 10, "effective_density_of_valence_states_at_300_K_per_cm3": 8e+20, "distance_to_the_next_valence_band_of_its_spin_eV": 0.11}, "structure": {"cell": {"a": 5.981, "b": 3.558, "c": 6.716, "beta": 107.49}, "sites": [["Rb", "1a", 0, 0, 0], ["Rb", "1e", 0.5, 0.5, 0], ["Na", "1f", 0, 0.5, 0.5], ["Pu", "1g", 0.5, 0, 0.5], ["O", "2m", 0.2867, 0, 0.6739], ["O", "2n", 0.2924, 0.5, 0.3165]], "relaxed_in": "r²SCAN", "starting_structure": "a calculated one from the Alexandria database"}, "ground_state": {"method": "r²SCAN", "program": "dft", "energy_above_hull_meV_per_atom": 0, "magnetic_order": "antiferromagnetic"}, "notes_on_the_results": {"notes": ["Electrons: 10.9 mₑ along c, 28.8 along b and 150 normal to the bc plane, with a harmonic mean of 22.5. Their density-of-states mass, with all bands and valleys, is 16.5 mₑ. At the edge's own wavevector, the next band of its spin lies 0.32 eV higher. Among the states within 0.1 eV of the edge, that vertical distance falls to about 0.19 eV.", "Holes: 2.73 mₑ along b, 62 at 7° from a and 92 at 7° from the normal to the ab plane, with a harmonic mean of 7.62. Their density-of-states mass, with all bands and valleys, is 10.0 mₑ. At the edge's own wavevector, the next band of its spin lies 0.18 eV lower. Among the states within 0.1 eV of the edge, that vertical distance falls to about 0.11 eV.", "The gap of these bands, 1.28 eV, is well under HSE06's, 3.06, so their edges may be other states than the real ones, or have other shapes.", "The magnetic cell is twice as large as the crystal's primitive cell. That folds the bands, so the next band can be the same one, brought from another wavevector.", "The remaining notes are on the crystal's structure and ground state.", "The ground state's moments on plutonium are the spins alone, without the orbital moments that spin–orbit coupling brings. The real moments on plutonium, and their order, may be quite different, or they may vanish."], "on_the_method": {"known_error": "We have no test on magnets or on bands as narrow as its electrons' and holes', whose masses depend strongly on the functional, and whose real carriers often hop as small polarons."}}, "run_times": {"this_property": ["r²SCAN single point with band energies, 4 runs (16 atoms, 147 k-points, spin-polarised): from 47 s (bands at 59 k-points) to 79 s (bands at 320 k-points) on 16 vCPUs (Intel Xeon), summing to 4.4 min.", "BoltzTraP2, band interpolation and Boltzmann transport (16 atoms, 10 bands, 241 irreducible k-points): 6 s on 4 vCPUs (AMD EPYC).", "Together these used 71 vCPU-minutes."]}}